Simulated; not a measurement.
{"formula": "Ru2NbIn", "space_group": "Fm-3m", "property": "surface energy and work function", "of": {"face": "(1 1 0)", "termination": "Ru2NbIn, with Ru2NbIn at 2.24 Å beneath it as cut"}, "method": {"name": "r²SCAN on a slab", "program": "dft", "known_error": "In our r²SCAN tests, work functions were 0.2 eV too low on average and up to 0.7 (37 faces of 16 crystals), and five elements' mean surface energies within 21% of measurement; compounds' are untested."}, "notes": ["The surface stress is rough: in our test on one face of a metal, it went from 0.8 to 1.9 N/m with the mesh and the thickness.", "The cut breaks 14.1 Nb–In (3.17 Å), 14.1 Ru–In (2.75 Å), 14.1 Ru–Nb (2.75 Å) and 14.1 Ru–Ru (3.17 Å) bonds per nm², for the two new faces together.", "The slab is bare and stoichiometric. A learned potential (PET-OMat) chose its cut and starting positions, from which r²SCAN relaxed it. A reconstruction may have been missed, and no other thickness was tried."], "structure": {"cell": {"a": 6.34}, "sites": [["Ru", "8c", 0.25, 0.25, 0.25], ["Nb", "4a", 0, 0, 0], ["In", "4b", 0.5, 0.5, 0.5]], "relaxed_in": "r²SCAN", "starting_structure": "a calculated one from the Open Quantum Materials Database", "slab": {"atoms": 28, "thickness_A": 15.7, "surface_cell": {"a": 4.48, "b": 6.34, "gamma": 90.0}}}, "values": {"surface_energy_J_per_m2": 2.23, "work_function_eV": 4.44, "tensile_surface_stress_averaged_over_directions_N_per_m": 3.6, "outer_atoms_move_out_from_slab_middle_A": {"Ru": -0.15, "Nb": -0.15, "In": 0.39}}, "ground_state": {"method": "r²SCAN", "program": "dft", "energy_above_hull_meV_per_atom": 0, "magnetic_order": "none"}, "run_times": {"this_property": ["The learned potential PET-OMat, first guess at the structure, which DFT may not use (4 atoms): 10 s on 4 vCPUs (AMD EPYC).", "The learned potential PET-OMat, screening and relaxations of candidate slabs, 3 runs (at most 112 atoms): from 22 s (1 face) to 51 s (8 faces) on 16 vCPUs, summing to 95 s.", "r²SCAN relaxation in a fixed cell, 6 runs (cell with vacuum): from 21 s (16 atoms, 81 k-points, 6 steps) to 2.4 min (32 atoms, 45 k-points, 8 steps) on 16 vCPUs (Intel Xeon), summing to 6.3 min.", "r²SCAN single point, 7 runs: from 23 s (16 atoms, 169 k-points, cell with vacuum) to 74 s (40 atoms, 81 k-points, cell with vacuum) on 16 vCPUs, summing to 5.2 min.", "r²SCAN single point, 4 runs: from 43 s (4 atoms, 3,042 k-points) to 69 s (4 atoms, 3,393 k-points) on 4 vCPUs (Intel Xeon), summing to 3.6 min.", "Together these used 3.7 vCPU-hours.", "These runs were for 6 cuts of its faces together."]}}